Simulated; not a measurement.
{"formula": "La4SnGeTe2", "space_group": "P2/m", "property": "electric field gradients and quadrupole couplings", "method": {"name": "r²SCAN+rVV10", "program": "dft", "known_error": "In our tests on 74 crystals, 83 quadrupole couplings of various elements lay typically 10% from the measured ones, and within 25% four times in five, though small ones can be far off."}, "notes": ["The gradients are for atoms at rest. Vzz is the tensor's principal value of largest size. A coupling is the size of eQVzz/h, for the isotope's tabulated quadrupole moment Q (Stone, IAEA, INDC(NDS)-0833, 2021). A site's number counts its element's sites in the structure's order.", "Spin–orbit coupling is left out, which can move the gradients at and beside Sn and Te. In our tests it moved some heavy elements' by next to nothing, and Bi's in Bi₂Se₃ by over half."], "caution": "Some of these results are doubtful; see the notes after them.", "structure": {"cell": {"a": 7.911, "b": 4.541, "c": 7.967, "beta": 109.19}, "sites": [["La", "2m", 0.2647, 0, 0.7719], ["La", "2n", 0.2529, 0.5, 0.2346], ["Sn", "1a", 0, 0, 0], ["Ge", "1e", 0.5, 0.5, 0], ["Te", "1f", 0, 0.5, 0.5], ["Te", "1g", 0.5, 0, 0.5]], "relaxed_in": "r²SCAN+rVV10", "starting_structure": "a calculated one from the Alexandria database"}, "values": {"sites": {"La1": {"Vzz_1e21_V_per_m2": 0.36, "asymmetry": 0.24, "Vzz_axis": "at 51° to its shortest bond (to Ge)", "isotope": "139La", "quadrupole_coupling_size_MHz": 1.79, "highest_NQR_line_MHz": 0.381}, "La2": {"Vzz_1e21_V_per_m2": 0.42, "asymmetry": 0.12, "Vzz_axis": "along its bonds to Ge and Te", "isotope": "139La", "quadrupole_coupling_size_MHz": 2.07, "highest_NQR_line_MHz": 0.443}, "Sn": {"Vzz_1e21_V_per_m2": -2.41, "asymmetry": 0.62}, "Ge": {"Vzz_1e21_V_per_m2": 1.16, "asymmetry": 0.81, "isotope": "73Ge", "quadrupole_coupling_size_MHz": 5.5, "highest_NQR_line_MHz": 0.867}, "Te1": {"Vzz_1e21_V_per_m2": -2.64, "asymmetry": 0.99}, "Te2": {"Vzz_1e21_V_per_m2": -2.04, "asymmetry": 0.91}}}, "ground_state": {"method": "r²SCAN+rVV10", "program": "dft", "energy_above_hull_meV_per_atom": 32, "magnetic_order": "none"}, "notes_on_the_results": {"notes": ["At La1, a coarser mesh of k-points changes the gradient by 6%.", "At La2, a coarser mesh of k-points changes the gradient by 6%.", "At Sn, Ge, Te1 and Te2, a coarser mesh of k-points may change the gradient by up to a quarter, or by 0.04 × 10²¹ V/m² where it is small.", "Where the asymmetry is near 1, Vzz's sign and axis say little."]}, "run_times": {"this_property": ["r²SCAN+rVV10 single point with electric field gradients, 2 runs (8 atoms): 26 s (686 k-points) and 27 s (1,458 k-points) on 16 vCPUs (AMD EPYC)."]}}